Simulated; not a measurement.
{"formula": "CaCuP2O7", "space_group": "P2_1/c", "property": "lattice thermal conductivity", "of": {"temperature_K": 600}, "method": {"name": "the phonons' Boltzmann equation with three-phonon, four-phonon and isotope scattering but none by spins, and wave-like tunnelling between branches, on forces from r²SCAN", "program": "The DFT code, phono3py 4.13 and FourPhonon 1.3, with our own scripts for the force constants", "known_error": "In our test of r²SCAN near 300 K on 7 crystals with such strongly damped phonons, it was typically a factor of 1.4 from the measured value, and mostly too low. None of those was a metal or a magnet, or held hydrogen."}, "notes": ["The conductivity is a mean over directions, for the perfect lattice as it is at 0 K, whether or not that survives to this temperature.", "The force constants were fitted to the forces in 70 randomly displaced supercells, with Born charges found by perturbation theory with PBEsol+U, on the crystal as relaxed in that, with a U of 7 eV on Cu.", "The forces are those of the antiferromagnetic state that was calculated, at 0 K. Heat that the spins carry is left out, and so is their scattering of phonons. That scattering would lower the lattice's part, above all where the spins are disordered. In our test at 300 K, MnF₂, MnO and MnTe, and NiO and Fe₂O₃ with a U, came out at 0.7 to 1.4 times their measured conductivities, but Cr₂O₃ at 3.4 times.", "The strongest bonds set the cubic forces' share, which says little of a loosely held atom.", "The carriers' medians are weighted by the heat that each mode carries, and that of the free path needn't be the product of the other two. These medians follow whichever modes still carry the heat, so more scattering can raise them.", "Branches are counted from the lowest at each wavevector.", "The phonons' mesh has 105 wavevectors, and a listed mode's share of the heat is that of all its equivalent wavevectors together. The modes nearest Γ also stand for the longer waves that the mesh misses, so their shares, and those of the lowest frequencies, depend on the mesh.", "Tunnelling between branches is in the conductivity, and is left out of the shares of the heat and of the medians.", "An element's sites are numbered in the order in which the structure lists them.", "The heat capacity and the diffusivity too are the vibrations' alone.", "Wavevectors q are in the reciprocal axes of the conventional cell.", "The remaining notes are on the crystal's structure and ground state.", "r²SCAN can choose the wrong magnetic order, or give one to a crystal that really has none."], "caution": "Some of these results are doubtful; see the notes after them.", "values": {"conductivity_W_per_m_K": 1.7, "conductivity_by_axis_W_per_m_K": {"a": 1.4, "b": 2.1, "c": 1.8}, "principal_conductivities_W_per_m_K": [1.1, 1.9, 2.1], "isotopically_pure_conductivity_W_per_m_K": 1.7, "conductivity_in_100_nm_grains_W_per_m_K": 1.6, "conductivity_by_axis_within_one_100_nm_grain_W_per_m_K": {"a": 1.3, "b": 1.9, "c": 1.7}, "frequency_below_which_heat_is_carried_in_100_nm_grains_cm-1": {"50%": 69, "90%": 228}, "percent_of_heat_by_the_lowest_three_branches_in_100_nm_grains": 56, "lattice_thermal_diffusivity_mm2_per_s": 0.55, "isochoric_heat_capacity_MJ_per_m3_K": 3.05, "heat_carriers": {"median_free_path_nm": 8.7, "median_speed_km_per_s": 3.1, "median_lifetime_ps": 2.3, "percent_of_heat_capacity_that_carries_half_the_heat": 0.53}, "frequency_below_which_heat_is_carried_cm-1": {"50%": 65, "90%": 209}, "percent_of_heat_by_frequency_cm-1": {"0 to 50": 30, "50 to 100": 45, "100 to 150": 10, "150 to 200": 5, "200 to 250": 3, "250 to 300": 1, "300 to 350": 1, "350 to 400": 1, "over 400": 4}, "percent_of_heat_by_branch": {"1": 21, "2": 20, "3": 17, "4": 7, "5": 8, "6": 2, "7 to 132": 24}, "modes_that_carry_the_most_heat": [{"branch": 3, "at": "q = (0, 1/5, 0)", "equivalent_wavevectors": 2, "frequency_cm-1": 55, "speed_km_per_s": 6.1, "lifetime_ps": 5.8, "percent_of_heat": 5.5}, {"branch": 5, "at": "q = (0, 1/5, 1/3)", "equivalent_wavevectors": 4, "frequency_cm-1": 74, "speed_km_per_s": 5.5, "lifetime_ps": 2.3, "percent_of_heat": 3.4}, {"branch": 1, "at": "q = (0, 0, 1/3)", "equivalent_wavevectors": 2, "frequency_cm-1": 30, "speed_km_per_s": 3.6, "lifetime_ps": 8.2, "percent_of_heat": 3.1}, {"branch": 3, "at": "q = (0, 0, 1/3)", "equivalent_wavevectors": 2, "frequency_cm-1": 52, "speed_km_per_s": 5.8, "lifetime_ps": 2.9, "percent_of_heat": 2.8}, {"branch": 3, "at": "q = (1/7, 0, 0)", "equivalent_wavevectors": 2, "frequency_cm-1": 55, "speed_km_per_s": 5.5, "lifetime_ps": 3.3, "percent_of_heat": 2.8}, {"branch": 2, "at": "q = (1/7, 1/5, −1/3)", "equivalent_wavevectors": 4, "frequency_cm-1": 49, "speed_km_per_s": 3.5, "lifetime_ps": 4.3, "percent_of_heat": 2.6}, {"branch": 3, "at": "q = (1/7, 1/5, 0)", "equivalent_wavevectors": 4, "frequency_cm-1": 73, "speed_km_per_s": 5.2, "lifetime_ps": 2.0, "percent_of_heat": 2.6}, {"branch": 2, "at": "q = (0, 1/5, 0)", "equivalent_wavevectors": 2, "frequency_cm-1": 33, "speed_km_per_s": 3.8, "lifetime_ps": 6.7, "percent_of_heat": 2.5}], "heat_capacity_weighted_anharmonic_linewidth_percent_of_frequency": 4.3, "cubic_forces_at_classical_thermal_displacements_percent_of_harmonic": 20, "four_phonon_percent_of_heat_carrying_phonons_scattering": 13, "tunnelling_percent_of_conductivity": 41}, "structure": {"cell": {"a": 5.233, "b": 8.035, "c": 13.256, "beta": 111.72}, "sites": [["Ca", "4e", 0.0126, 0.1786, 0.2242], ["Cu", "4e", 0.3163, 0.64, 0.6109], ["P", "4e", 0.3265, 0.2011, 0.0148], ["P", "4e", 0.4108, 0.0277, 0.6643], ["O", "4e", 0.1158, 0.1851, 0.9018], ["O", "4e", 0.1782, 0.0434, 0.7054], ["O", "4e", 0.2517, 0.1021, 0.0995], ["O", "4e", 0.3108, 0.1059, 0.5455], ["O", "4e", 0.3303, 0.6229, 0.7657], ["O", "4e", 0.3738, 0.6653, 0.4716], ["O", "4e", 0.498, 0.6496, 0.1547]], "relaxed_in": "r²SCAN", "starting_structure": "a measured one from the Crystallography Open Database"}, "ground_state": {"method": "r²SCAN", "program": "dft", "energy_above_hull_meV_per_atom": 0, "magnetic_order": "antiferromagnetic"}, "notes_on_the_results": {"notes": ["The direction of the lowest principal value lies 20° from the normal to b and c.", "The conductivity would be 10% higher without four-phonon scattering, and unchanged in the relaxation-time approximation.", "Our own correction for the longest sound waves, which phono3py's mesh samples poorly, gives 12% of the conductivity.", "The grains' walls are taken to scatter every phonon. The conductivity in grains includes 0.69 W/(m K) of tunnelling, which was calculated again with the walls' scattering added to the modes' widths. The values by axis within one grain include tunnelling.", "Tunnelling isn't calculated again for the mean values without four-phonon scattering and with one isotope of each element, but is held at 0.69 W/(m K).", "By the fitted force constants, the lowest optical mode at Γ is 79 cm⁻¹, moving the atoms mostly along b, with 39% of its kinetic energy on O (12% on O5), 24% on Cu, 19% on Ca and 19% on P (12% on P2); and the lowest mode of the waves that double the cell, at q = (0, 0, 1/2), is 45 cm⁻¹, with 40% of its kinetic energy on O, 24% on Cu, 22% on P (12% on P2 and 10% on P1) and 14% on Ca. A mode can be low because its atoms are heavy, so these shares needn't show which atom is held most loosely.", "At 600 K its phonons are strongly damped. Heat then also shifts their frequencies, which is left out, and can change the value by a third or more.", "A separate calculation of its harmonic spectrum, by frozen waves, found no imaginary mode at its own wavevectors.", "The remaining notes are on the crystal's structure and ground state.", "Learned potentials relaxed some other structures of this formula and put them higher, and DFT didn't calculate them, so one may still be lower.", "Without a U, the gap in r²SCAN of a compound with moments on an open d shell can be several times too narrow."]}, "run_times": {"this_property": ["Drawing of randomly displaced supercells: 6 s on 4 vCPUs (AMD EPYC).", "r²SCAN single point, 74 runs (spin-polarised): from 38 s (220 atoms, 2 k-points) to 3.1 min (220 atoms, 2×2×2 k-mesh) on 16 vCPUs (AMD EPYC), summing to 99 min.", "PBEsol+U single point, 3 runs (44 atoms, spin-polarised): from 14 s (24 k-points) to 94 s (72 k-points) on 16 vCPUs (Intel Xeon), summing to 2.2 min.", "PBEsol+U search for the lowest filling of the orbitals (44 atoms, 6 k-points, spin-polarised, light settings): 41 s on 4 vCPUs (AMD EPYC).", "PBEsol+U relaxation (44 atoms, 24 k-points, spin-polarised, 8 steps): 31 s on 16 vCPUs (AMD EPYC).", "PBEsol+U single point with band energies, 3 runs (44 atoms, 72 k-points, spin-polarised): from 51 s (bands at 15 k-points) to 1.9 min (bands at 79 k-points) on 16 vCPUs (Intel Xeon), summing to 3.7 min.", "PBEsol+U DFPT permittivity and Born charges with their ground state (44 atoms, 30 k-points, further k-points of its own for the field's response, spin-polarised): 3.9 min on 16 vCPUs (AMD EPYC).", "phono3py and FourPhonon, phonon Boltzmann transport with three-phonon scattering and randomly sampled four-phonon processes, after a fit of force constants to given forces (44 atoms, 105 three-phonon q-points): 24 min on 16 vCPUs (AMD EPYC).", "Together these used 35 vCPU-hours."]}}